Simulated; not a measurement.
{"formula": "InI", "space_group": "Cmcm", "property": "relaxed structure and ground state", "method": {"name": "r²SCAN", "program": "ABINIT 10.8.3", "in_general": "The crystal is relaxed with density functional theory in ABINIT, a plane-wave PAW code, using r²SCAN, a meta-GGA functional, with spin. DFT starts from a learned potential's guess (PET-MAD or PET-OMat) where that lies near the starting structure, and from the starting structure too where the guess goes far. A few collinear magnetic orders are tried wherever a moment survives, and the relaxation keeps the starting symmetry unless such an order lowers it. All this is at 0 K, for perfectly ordered crystals, without zero-point energy, spin–orbit coupling, a Hubbard U or long-range dispersion forces. ABINIT's PAW files are the JTH set, which was made with PBE.", "caveats": ["Spin–orbit coupling, which is left out, may narrow this gap. In our tests on 207 iodides, pooled over methods from PBE and r²SCAN to hybrids and G₀W₀, it took 0.2 eV off the gap in the median, and up to 0.5."]}, "values": {"volume_Å3_per_atom": 37.79, "density_g_per_cm3": 5.31, "formation_energy_eV_per_atom": -0.55, "band_gap_eV": 1.52, "least_direct_gap_eV": 1.61, "magnetic_order": "none"}, "structure": {"cell": {"a": 4.875, "b": 12.875, "c": 4.816}, "sites": [["In", "4c", 0, 0.1034, 0.25], ["I", "4c", 0, 0.3535, 0.25]], "relaxed_in": "r²SCAN", "starting_structure": "a measured one from the Crystallography Open Database", "before_relaxation": {"space_group": "Cmcm", "cell": {"a": 4.763, "b": 12.781, "c": 4.909}, "sites": [["In", "4c", 0, 0.1014, 0.25], ["I", "4c", 0, 0.3557, 0.25]]}}, "measured": ["Measured at an unlisted temperature: a = 4.763 Å, b = 12.781 Å and c = 4.909 Å (Meyer and Staffel, Zeitschrift für anorganische und allgemeine Chemie 574, 114, 1989; COD 1541230). The relaxed volume is 1.1% larger. In the measured cell, the relaxed fractional coordinates put every atom within 0.03 Å of its measured place."], "notes_on_the_results": {"notes": ["Relaxed InI: space group Cmcm, 4 atoms in the primitive cell, 37.79 Å³ per atom, 5.31 g/cm³", "Neighbours: In has 5 I (1 at 3.22 and 4 at 3.47 Å) and 2 In at 3.59 Å [2 more I at 4.04 Å]. I has 5 In (1 at 3.22 and 4 at 3.47 Å).", "Formation energy: −0.550 eV per atom, from fcc In (space group Fm-3m) and solid I₂ (space group Cmce).", "Magnetism: no moments survive from a start with parallel spins.", "Band gap (r²SCAN): 1.52 eV, indirect, from a point near k = (0.42, 1, 0) to a point near k = (0, 1, 0.33). The least direct gap is 1.61 eV, at a point near k = (0, 1, 0.33). Spin–orbit coupling, which is left out, may narrow this gap. In our tests on 207 iodides, pooled over methods from PBE and r²SCAN to hybrids and G₀W₀, it took 0.2 eV off the gap in the median, and up to 0.5. Here k is in the reciprocal axes of the conventional cell."]}, "run_times": {"this_calculation": ["ABINIT, r²SCAN single point (4 atoms, 36 k-points, spin-polarised, light settings): 57 s on 16 vCPUs (AMD EPYC).", "The learned potential PET-OMat, finite-difference Hessian to precondition DFT's relaxation, 2 runs (4 atoms): 8 s each on 4 vCPUs (AMD EPYC).", "ABINIT, r²SCAN relaxation, 2 runs (4 atoms): 3.4 min (36 k-points, 5 steps) and 4.9 min (144 k-points, 4 steps) on 16 vCPUs (AMD EPYC).", "ABINIT, r²SCAN single point with band energies (4 atoms, 75 k-points, bands at 134 k-points): 2.1 min on 16 vCPUs (AMD EPYC).", "Together these used 3.0 vCPU-hours."]}}